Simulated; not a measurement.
{"formula": "Sr2ScSbO6", "space_group": "P2_1/c", "property": "shifts of the vibrations at Γ with pressure", "method": {"name": "harmonic modes at Γ, from force constants by perturbation theory in r²SCAN, in cells with 2% less and more volume, with the shape and atoms relaxed", "program": "The DFT code, with our own scripts for the modes and their slopes", "known_error": "In our tests on 14 insulators without moments, half of 62 measured slopes, all under 10 cm⁻¹ per GPa, were met within 0.4, and nine in ten within 1.1."}, "notes": ["A Grüneisen parameter is −d ln ν/d ln V, and a slope is that times the frequency over the bulk modulus, both at zero pressure and 0 K.", "In our tests, two codes' Grüneisen parameters differed by up to 0.15 for lines above 170 cm⁻¹, and mostly by up to 0.4 for those from 90 to 150, and none under 90 was compared. For a line near 90 cm⁻¹ that pressure softens fast, they were −5.9 and −4.4.", "Polar modes are taken at their transverse frequencies.", "The cell's angles change too, so the axes' changes needn't add up to the volume's.", "The values leave out spin–orbit coupling.", "The remaining notes are on the crystal's structure and ground state.", "The gap in r²SCAN is typically 20 to 30% too narrow, by our tests."], "values": {"highest_mode_slope_cm-1_per_GPa": 6.7, "highest_mode_gruneisen_parameter": 1.37, "least_gruneisen_parameter_of_modes_from_50_cm-1": 0.46, "modes": [{"frequency_cm-1": 71, "symmetry": "Ag", "allowed_in": "Raman", "gruneisen_parameter": 2.0, "slope_cm-1_per_GPa": 0.9, "kinetic_energy_and_motion": "Sr 54%, O 46%"}, {"frequency_cm-1": 90, "symmetry": "Bg", "allowed_in": "Raman", "gruneisen_parameter": 1.2, "slope_cm-1_per_GPa": 0.7, "kinetic_energy_and_motion": "O 90%"}, {"frequency_cm-1": 96, "symmetry": "Au", "allowed_in": "infrared", "gruneisen_parameter": 1.9, "slope_cm-1_per_GPa": 1.2, "kinetic_energy_and_motion": "Sr 83%"}, {"frequency_cm-1": 98, "symmetry": "Bg", "allowed_in": "Raman", "gruneisen_parameter": 1.6, "slope_cm-1_per_GPa": 1.0, "kinetic_energy_and_motion": "O 91%"}, {"frequency_cm-1": 104, "symmetry": "Bu", "allowed_in": "infrared", "gruneisen_parameter": 2.6, "slope_cm-1_per_GPa": 1.7, "kinetic_energy_and_motion": "Sr 88%"}, {"frequency_cm-1": 111, "symmetry": "Ag", "allowed_in": "Raman", "gruneisen_parameter": 2.5, "slope_cm-1_per_GPa": 1.8, "kinetic_energy_and_motion": "Sr 57%, O 43%"}, {"frequency_cm-1": 116, "symmetry": "Bg", "allowed_in": "Raman", "gruneisen_parameter": 2.4, "slope_cm-1_per_GPa": 1.7, "kinetic_energy_and_motion": "Sr 96%"}, {"frequency_cm-1": 117, "symmetry": "Au", "allowed_in": "infrared", "gruneisen_parameter": 2.6, "slope_cm-1_per_GPa": 1.9, "kinetic_energy_and_motion": "Sr 81%"}, {"frequency_cm-1": 135, "symmetry": "Bu", "allowed_in": "infrared", "gruneisen_parameter": 2.0, "slope_cm-1_per_GPa": 1.8, "kinetic_energy_and_motion": "Sb 35%, O 34%, Sr 22%"}, {"frequency_cm-1": 136, "symmetry": "Ag", "allowed_in": "Raman", "gruneisen_parameter": 2.6, "slope_cm-1_per_GPa": 2.2, "kinetic_energy_and_motion": "Sr 98%"}, {"frequency_cm-1": 139, "symmetry": "Au", "allowed_in": "infrared", "gruneisen_parameter": 2.9, "slope_cm-1_per_GPa": 2.5, "kinetic_energy_and_motion": "Sr 56%, O 21%, Sb 21%"}, {"frequency_cm-1": 140, "symmetry": "Bg", "allowed_in": "Raman", "gruneisen_parameter": 2.5, "slope_cm-1_per_GPa": 2.2, "kinetic_energy_and_motion": "Sr 89%"}, {"frequency_cm-1": 147, "symmetry": "Au", "allowed_in": "infrared", "gruneisen_parameter": 1.7, "slope_cm-1_per_GPa": 1.5, "kinetic_energy_and_motion": "Sb 36%, O 23%, Sr 23%"}, {"frequency_cm-1": 148, "symmetry": "Bu", "allowed_in": "infrared", "gruneisen_parameter": 2.4, "slope_cm-1_per_GPa": 2.2, "kinetic_energy_and_motion": "Sr 39%, Sb 34%, O 19%"}, {"frequency_cm-1": 159, "symmetry": "Bu", "allowed_in": "infrared", "gruneisen_parameter": 2.9, "slope_cm-1_per_GPa": 2.9, "kinetic_energy_and_motion": "Sr 58%, O 19%, Sb 19%"}, {"frequency_cm-1": 160, "symmetry": "Ag", "allowed_in": "Raman", "gruneisen_parameter": 2.4, "slope_cm-1_per_GPa": 2.4, "kinetic_energy_and_motion": "Sr 81%, O 19%"}, {"frequency_cm-1": 167, "symmetry": "Bg", "allowed_in": "Raman", "gruneisen_parameter": 1.7, "slope_cm-1_per_GPa": 1.8, "kinetic_energy_and_motion": "Sr 88%"}, {"frequency_cm-1": 183, "symmetry": "Au", "allowed_in": "infrared", "gruneisen_parameter": 0.46, "slope_cm-1_per_GPa": 0.5, "kinetic_energy_and_motion": "Sb 75%"}, {"frequency_cm-1": 204, "symmetry": "Ag", "allowed_in": "Raman", "gruneisen_parameter": 2.39, "slope_cm-1_per_GPa": 3.1, "kinetic_energy_and_motion": "O 92%"}, {"frequency_cm-1": 241, "symmetry": "Bu", "allowed_in": "infrared", "gruneisen_parameter": 1.54, "slope_cm-1_per_GPa": 2.3, "kinetic_energy_and_motion": "O 68%, Sc 28%"}, {"frequency_cm-1": 242, "symmetry": "Au", "allowed_in": "infrared", "gruneisen_parameter": 1.34, "slope_cm-1_per_GPa": 2.0, "kinetic_energy_and_motion": "O 74%, Sc 25%"}, {"frequency_cm-1": 242, "symmetry": "Ag", "allowed_in": "Raman", "gruneisen_parameter": 0.91, "slope_cm-1_per_GPa": 1.4, "kinetic_energy_and_motion": "O 99%"}, {"frequency_cm-1": 258, "symmetry": "Au", "allowed_in": "infrared", "gruneisen_parameter": 0.96, "slope_cm-1_per_GPa": 1.6, "kinetic_energy_and_motion": "O 83%"}, {"frequency_cm-1": 259, "symmetry": "Au", "allowed_in": "infrared", "gruneisen_parameter": 1.42, "slope_cm-1_per_GPa": 2.3, "kinetic_energy_and_motion": "O 62%, Sc 33%"}, {"frequency_cm-1": 275, "symmetry": "Bu", "allowed_in": "infrared", "gruneisen_parameter": 0.9, "slope_cm-1_per_GPa": 1.6, "kinetic_energy_and_motion": "O 79%"}, {"frequency_cm-1": 277, "symmetry": "Bg", "allowed_in": "Raman", "gruneisen_parameter": 1.6, "slope_cm-1_per_GPa": 2.8, "kinetic_energy_and_motion": "O 95%"}, {"frequency_cm-1": 282, "symmetry": "Bu", "allowed_in": "infrared", "gruneisen_parameter": 0.97, "slope_cm-1_per_GPa": 1.7, "kinetic_energy_and_motion": "O 55%, Sc 30%"}, {"frequency_cm-1": 285, "symmetry": "Au", "allowed_in": "infrared", "gruneisen_parameter": 2.18, "slope_cm-1_per_GPa": 3.9, "kinetic_energy_and_motion": "O 44%, Sc 43%"}, {"frequency_cm-1": 294, "symmetry": "Bu", "allowed_in": "infrared", "gruneisen_parameter": 1.29, "slope_cm-1_per_GPa": 2.4, "kinetic_energy_and_motion": "O 57%, Sc 36%"}, {"frequency_cm-1": 295, "symmetry": "Au", "allowed_in": "infrared", "gruneisen_parameter": 1.36, "slope_cm-1_per_GPa": 2.5, "kinetic_energy_and_motion": "O 51%, Sc 46%"}, {"frequency_cm-1": 301, "symmetry": "Bu", "allowed_in": "infrared", "gruneisen_parameter": 1.37, "slope_cm-1_per_GPa": 2.6, "kinetic_energy_and_motion": "O 64%, Sc 33%"}, {"frequency_cm-1": 302, "symmetry": "Au", "allowed_in": "infrared", "gruneisen_parameter": 1.34, "slope_cm-1_per_GPa": 2.5, "kinetic_energy_and_motion": "O 83%"}, {"frequency_cm-1": 322, "symmetry": "Bu", "allowed_in": "infrared", "gruneisen_parameter": 1.55, "slope_cm-1_per_GPa": 3.1, "kinetic_energy_and_motion": "O 93%"}, {"frequency_cm-1": 330, "symmetry": "Ag", "allowed_in": "Raman", "gruneisen_parameter": 0.69, "slope_cm-1_per_GPa": 1.4, "kinetic_energy_and_motion": "O 100%"}, {"frequency_cm-1": 355, "symmetry": "Au", "allowed_in": "infrared", "gruneisen_parameter": 1.23, "slope_cm-1_per_GPa": 2.8, "kinetic_energy_and_motion": "Sc 45%, Sb 40%"}, {"frequency_cm-1": 358, "symmetry": "Bg", "allowed_in": "Raman", "gruneisen_parameter": 1.06, "slope_cm-1_per_GPa": 2.4, "kinetic_energy_and_motion": "O 99%"}, {"frequency_cm-1": 360, "symmetry": "Bu", "allowed_in": "infrared", "gruneisen_parameter": 1.29, "slope_cm-1_per_GPa": 2.9, "kinetic_energy_and_motion": "Sc 40%, Sb 39%, O 21%"}, {"frequency_cm-1": 364, "symmetry": "Bu", "allowed_in": "infrared", "gruneisen_parameter": 1.28, "slope_cm-1_per_GPa": 2.9, "kinetic_energy_and_motion": "Sb 38%, Sc 36%, O 25%"}, {"frequency_cm-1": 399, "symmetry": "Bg", "allowed_in": "Raman", "gruneisen_parameter": 0.67, "slope_cm-1_per_GPa": 1.7, "kinetic_energy_and_motion": "O 99%"}, {"frequency_cm-1": 405, "symmetry": "Bu", "allowed_in": "infrared", "gruneisen_parameter": 0.65, "slope_cm-1_per_GPa": 1.7, "kinetic_energy_and_motion": "O 37%, Sc 34%, Sb 23%"}, {"frequency_cm-1": 409, "symmetry": "Ag", "allowed_in": "Raman", "gruneisen_parameter": 0.85, "slope_cm-1_per_GPa": 2.2, "kinetic_energy_and_motion": "O 100%"}, {"frequency_cm-1": 417, "symmetry": "Ag", "allowed_in": "Raman", "gruneisen_parameter": 0.95, "slope_cm-1_per_GPa": 2.5, "kinetic_energy_and_motion": "O 100%"}, {"frequency_cm-1": 418, "symmetry": "Au", "allowed_in": "infrared", "gruneisen_parameter": 0.84, "slope_cm-1_per_GPa": 2.2, "kinetic_energy_and_motion": "O 48%, Sc 27%, Sb 21%"}, {"frequency_cm-1": 443, "symmetry": "Bg", "allowed_in": "Raman", "gruneisen_parameter": 0.94, "slope_cm-1_per_GPa": 2.6, "kinetic_energy_and_motion": "O 100%"}, {"frequency_cm-1": 490, "symmetry": "Au", "allowed_in": "infrared", "gruneisen_parameter": 0.79, "slope_cm-1_per_GPa": 2.4, "kinetic_energy_and_motion": "O 64%, Sc 22%"}, {"frequency_cm-1": 563, "symmetry": "Ag", "allowed_in": "Raman", "gruneisen_parameter": 2.15, "slope_cm-1_per_GPa": 7.6, "kinetic_energy_and_motion": "O 100%; stretches Sb–O and Sc–O"}, {"frequency_cm-1": 563, "symmetry": "Bg", "allowed_in": "Raman", "gruneisen_parameter": 2.12, "slope_cm-1_per_GPa": 7.5, "kinetic_energy_and_motion": "O 100%; stretches Sb–O and Sc–O"}, {"frequency_cm-1": 566, "symmetry": "Ag", "allowed_in": "Raman", "gruneisen_parameter": 2.12, "slope_cm-1_per_GPa": 7.5, "kinetic_energy_and_motion": "O 100%; stretches Sb–O and Sc–O"}, {"frequency_cm-1": 617, "symmetry": "Au", "allowed_in": "infrared", "gruneisen_parameter": 1.95, "slope_cm-1_per_GPa": 7.6, "kinetic_energy_and_motion": "O 93%; stretches Sb–O and Sc–O"}, {"frequency_cm-1": 619, "symmetry": "Bu", "allowed_in": "infrared", "gruneisen_parameter": 1.88, "slope_cm-1_per_GPa": 7.3, "kinetic_energy_and_motion": "O 94%; stretches Sb–O and Sc–O"}, {"frequency_cm-1": 624, "symmetry": "Au", "allowed_in": "infrared", "gruneisen_parameter": 1.83, "slope_cm-1_per_GPa": 7.2, "kinetic_energy_and_motion": "O 94%; stretches Sb–O and Sc–O"}, {"frequency_cm-1": 628, "symmetry": "Bu", "allowed_in": "infrared", "gruneisen_parameter": 1.86, "slope_cm-1_per_GPa": 7.4, "kinetic_energy_and_motion": "O 94%; stretches Sb–O and Sc–O"}, {"frequency_cm-1": 629, "symmetry": "Au", "allowed_in": "infrared", "gruneisen_parameter": 1.88, "slope_cm-1_per_GPa": 7.5, "kinetic_energy_and_motion": "O 94%; stretches Sb–O and Sc–O"}, {"frequency_cm-1": 636, "symmetry": "Bu", "allowed_in": "infrared", "gruneisen_parameter": 1.84, "slope_cm-1_per_GPa": 7.3, "kinetic_energy_and_motion": "O 95%; stretches Sb–O and Sc–O"}, {"frequency_cm-1": 725, "symmetry": "Bg", "allowed_in": "Raman", "gruneisen_parameter": 1.42, "slope_cm-1_per_GPa": 6.5, "kinetic_energy_and_motion": "O 99%; stretches Sb–O and Sc–O"}, {"frequency_cm-1": 760, "symmetry": "Bg", "allowed_in": "Raman", "gruneisen_parameter": 1.37, "slope_cm-1_per_GPa": 6.6, "kinetic_energy_and_motion": "O 100%; stretches Sb–O and Sc–O"}, {"frequency_cm-1": 778, "symmetry": "Ag", "allowed_in": "Raman", "gruneisen_parameter": 1.37, "slope_cm-1_per_GPa": 6.7, "kinetic_energy_and_motion": "O 100%; stretches Sb–O and Sc–O"}], "bulk_modulus_GPa": 159, "percent_change_of_axes_for_1_percent_of_volume": {"a": 0.31, "b": 0.35, "c": 0.33}}, "structure": {"cell": {"a": 5.7, "b": 5.689, "c": 9.848, "beta": 125.3}, "sites": [["Sr", "4e", 0.254, 0.0167, 0.7503], ["Sc", "2a", 0, 0, 0], ["Sb", "2d", 0.5, 0, 0.5], ["O", "4e", 0.2001, 0.0074, 0.2568], ["O", "4e", 0.2641, 0.7212, 0.0296], ["O", "4e", 0.3098, 0.2333, 0.0297]], "relaxed_in": "r²SCAN", "starting_structure": "a calculated one from the Materials Project"}, "ground_state": {"method": "r²SCAN", "program": "dft", "energy_above_hull_meV_per_atom": 0, "magnetic_order": "none"}, "notes_on_the_results": {"notes": ["A separate calculation of its harmonic spectrum, by frozen waves, found no imaginary mode at its own wavevectors."]}, "run_times": {"this_property": ["r²SCAN relaxation in a fixed cell, 9 runs (20 atoms, 150 k-points): from 13 s (1 step) to 28 s (3 steps) on 16 vCPUs, summing to 2.9 min.", "r²SCAN DFPT Γ-point phonons with their ground state, 3 runs (20 atoms, 36 k-points): 44 to 46 s each on 16 vCPUs (AMD EPYC), summing to 2.2 min.", "Together these used 83 vCPU-minutes."]}}